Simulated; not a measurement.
{"series": "Interstitials at the Lomer edge dislocation in Ge", "what_changes": "the defect", "about": "These values are gathered from the members' own records, and the series may have further members that aren't given here. A pair of members is compared in the methods that have both. The methods disagree on it if two put it in opposite orders, each by more than any stated margin, and it's otherwise too close to tell if one is within that margin. Signs are counted likewise. A percentage is null where the mean size is within the margin. Agreement between methods doesn't show that they're right.", "quantities": [{"quantity": "the binding energy at the best place found, with the Fermi level at mid-gap unless a note says otherwise, in eV (positive for attraction)", "methods_and_checks": ["Plane-wave PAW DFT, on periodic arrays of dislocations 1 to 4 nm apart. r²SCAN relaxed the structures, and the other methods are single points. This kind of calculation missed its small check against measurements. In Si, r²SCAN binds neutral O 44% and neutral B 90% more strongly than measured, and neutral Au 53% more weakly, though measurements average over sites. A weaker check of sites, mostly against images of nitride alloys, passed with 9 of 10: in eight cases in GaN, AlN and diamond (four from one experiment) r²SCAN puts the solute on the observed side of the core, as its size alone would, and in GaN it picks the dislocation that gathers more Al, but not the one that gathers more Mg. Binding energies in other hosts, and the charge levels, are unchecked."], "members": [{"member": "H", "note": "Its charge is 0 at the core and +1 in the perfect crystal. Its Fermi level is 12% of the way up the gap. In r²SCAN the clean cell would itself take up charge at that Fermi level, so the neutral line isn't the true reference there. Its record lists other doubts.", "r²SCAN": 0.71, "HSE06": 0.55, "dielectric-dependent r²SCAN hybrid": 0.65}, {"member": "He", "note": "Its Fermi level is 12% of the way up the gap. In r²SCAN the clean cell would itself take up charge at that Fermi level, so the neutral line isn't the true reference there. Its record lists other doubts.", "r²SCAN": 0.56, "HSE06": 0.54, "dielectric-dependent r²SCAN hybrid": 0.56}, {"member": "Li", "note": "Its charge is +1 at the core and +1 in the perfect crystal. Its Fermi level is 12% of the way up the gap. In r²SCAN the clean cell would itself take up charge at that Fermi level, so the neutral line isn't the true reference there. Its record lists other doubts.", "r²SCAN": 0.35, "HSE06": 0.29, "dielectric-dependent r²SCAN hybrid": 0.34}, {"member": "B", "note": "Its charge is −1 at the core and +1 in the perfect crystal. Its Fermi level is 12% of the way up the gap. In r²SCAN the clean cell would itself take up charge at that Fermi level, so the neutral line isn't the true reference there. Its record lists other doubts.", "r²SCAN": 2.09, "HSE06": 1.93, "dielectric-dependent r²SCAN hybrid": 1.92}, {"member": "C", "note": "Its charge is 0 at the core and +1 in the perfect crystal. Its Fermi level is 12% of the way up the gap. In r²SCAN the clean cell would itself take up charge at that Fermi level, so the neutral line isn't the true reference there. Its record lists other doubts."}, {"member": "N", "note": "Its charge is +1 at the core and +1 in the perfect crystal. Its Fermi level is 12% of the way up the gap. In r²SCAN the clean cell would itself take up charge at that Fermi level, so the neutral line isn't the true reference there. Its record lists other doubts."}, {"member": "O", "note": "Its Fermi level is 12% of the way up the gap. In r²SCAN the clean cell would itself take up charge at that Fermi level, so the neutral line isn't the true reference there. Its record lists other doubts.", "r²SCAN": 1.25, "HSE06": 1.31, "dielectric-dependent r²SCAN hybrid": 1.28}, {"member": "F", "note": "Its charge is +1 at the core and +1 in the perfect crystal. Its Fermi level is 12% of the way up the gap. In r²SCAN the clean cell would itself take up charge at that Fermi level, so the neutral line isn't the true reference there. Its record lists other doubts.", "r²SCAN": 1.11, "HSE06": 1.15, "dielectric-dependent r²SCAN hybrid": 1.13}, {"member": "Na", "note": "Its charge is +1 at the core and +1 in the perfect crystal. Its Fermi level is 12% of the way up the gap. In r²SCAN the clean cell would itself take up charge at that Fermi level, so the neutral line isn't the true reference there. Its record lists other doubts.", "r²SCAN": 1.31, "HSE06": 1.3, "dielectric-dependent r²SCAN hybrid": 1.31}, {"member": "Cl", "note": "Its charge is +1 at the core and +1 in the perfect crystal. Its Fermi level is 12% of the way up the gap. In r²SCAN the clean cell would itself take up charge at that Fermi level, so the neutral line isn't the true reference there. Its record lists other doubts.", "r²SCAN": 2.33, "HSE06": 2.31, "dielectric-dependent r²SCAN hybrid": 2.37}, {"member": "Ti", "note": "Its charge is +1 at the core and +2 in the perfect crystal. Its Fermi level is 12% of the way up the gap. In r²SCAN the clean cell would itself take up charge at that Fermi level, so the neutral line isn't the true reference there. Its record lists other doubts.", "r²SCAN": 0.73, "HSE06": 0.44, "dielectric-dependent r²SCAN hybrid": 0.63}, {"member": "Fe", "note": "Its charge is +1 at the core and +1 in the perfect crystal. Its Fermi level is 12% of the way up the gap. In r²SCAN the clean cell would itself take up charge at that Fermi level, so the neutral line isn't the true reference there. Its record lists other doubts."}, {"member": "Co", "note": "Its charge is +1 at the core and +1 in the perfect crystal. Its Fermi level is 12% of the way up the gap. In r²SCAN the clean cell would itself take up charge at that Fermi level, so the neutral line isn't the true reference there. Its record lists other doubts."}, {"member": "Ni", "note": "Its Fermi level is 12% of the way up the gap. In r²SCAN the clean cell would itself take up charge at that Fermi level, so the neutral line isn't the true reference there. Its record lists other doubts.", "r²SCAN": 0.61, "HSE06": 0.54, "dielectric-dependent r²SCAN hybrid": 0.6}, {"member": "Cu", "note": "Its charge is +1 at the core and +1 in the perfect crystal. Its Fermi level is 12% of the way up the gap. In r²SCAN the clean cell would itself take up charge at that Fermi level, so the neutral line isn't the true reference there. Its record lists other doubts.", "r²SCAN": 0.42, "HSE06": 0.37, "dielectric-dependent r²SCAN hybrid": 0.41}, {"member": "Ge", "note": "Its charge is 0 at the core and +2 in the perfect crystal. Its Fermi level is 12% of the way up the gap. In r²SCAN the clean cell would itself take up charge at that Fermi level, so the neutral line isn't the true reference there. Its record lists other doubts.", "r²SCAN": 1.98, "HSE06": 1.66, "dielectric-dependent r²SCAN hybrid": 1.89}, {"member": "Pd", "note": "Its Fermi level is 12% of the way up the gap. In r²SCAN the clean cell would itself take up charge at that Fermi level, so the neutral line isn't the true reference there. Its record lists other doubts.", "r²SCAN": 1.06, "HSE06": 1.0, "dielectric-dependent r²SCAN hybrid": 1.07}, {"member": "Ag", "note": "Its charge is +1 at the core and +1 in the perfect crystal. Its Fermi level is 12% of the way up the gap. In r²SCAN the clean cell would itself take up charge at that Fermi level, so the neutral line isn't the true reference there. Its record lists other doubts.", "r²SCAN": 1.15, "HSE06": 1.11, "dielectric-dependent r²SCAN hybrid": 1.15}]}]}